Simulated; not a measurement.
{"formula": "InTe", "space_group": "P6_3/mmc", "property": "dielectric response", "method": {"name": "r²SCAN perturbation theory for the field, and r²SCAN+rVV10 finite displacements for the vibrations, at 0 K", "program": "dft", "known_error": "In our tests against measurements, in r²SCAN, electronic permittivities of main-group and closed-shell compounds were typically 4% too high (65 crystals), and static ones under 20 were 4% off (85, mostly measured at room temperature)."}, "notes": ["In our tests on crystals that have gaps under 1.5 eV and no Pb or Bi, the electronic permittivity was up to 40% off.", "The indices and the reflectance, at normal incidence, hold well below the gap and above the vibrations, and the polarisability is by Clausius and Mossotti's relation. A single permittivity is a mean over directions, and the single index and the reflectance follow from the mean electronic permittivity. The principal indices are listed lowest first, and the birefringence is their spread.", "Tensors have x along a and y in the plane of a and b, and a Born tensor is that of the atom at its site's listed position, with a row for each direction of the field.", "The listed frequencies are harmonic, at Γ and transverse, with each degenerate set given once. Stability away from Γ wasn't calculated.", "The values leave out spin–orbit coupling.", "The remaining notes are on the crystal's structure and ground state.", "Without spin–orbit coupling, a narrow gap in r²SCAN+rVV10 of a compound of Sb, Te, Hg or Tl can be too wide as well as too narrow.", "With spin–orbit coupling a gap in r²SCAN+rVV10 is usually too narrow, so it needn't be nearer the real one than the gap without."], "caution": "Some of these results are doubtful; see the notes after them.", "structure": {"cell": {"a": 4.307, "c": 17.887}, "sites": [["In", "4f", "1/3", "2/3", 0.1723], ["Te", "4f", "1/3", "2/3", 0.595]], "relaxed_in": "r²SCAN+rVV10", "starting_structure": "a calculated one from the Alexandria database"}, "values": {"static_permittivity": 10.4, "electronic_permittivity": 8.34, "ionic_permittivity": 2.07, "refractive_index": 2.89, "principal_refractive_indices": [2.801, 2.931, 2.931], "birefringence": 0.13, "reflectance_below_the_gap": 0.236, "electronic_polarisability_Å3_per_formula_unit": 12.2, "static_permittivity_tensor": [[11.5, 0, 0], [0, 11.5, 0], [0, 0, 8.34]], "electronic_permittivity_tensor": [[8.59, 0, 0], [0, 8.59, 0], [0, 0, 7.85]], "born_charges_e": [{"site": "In", "mean": 1.87, "tensor": [[2.29, 0, 0], [0, 2.29, 0], [0, 0, 1.04]]}, {"site": "Te", "mean": -1.87, "tensor": [[-2.29, 0, 0], [0, -2.29, 0], [0, 0, -1.04]]}], "infrared_active_frequencies_cm-1": [144, 157], "permittivity_that_each_adds": [1.9, 0.17], "other_optical_frequencies_cm-1": [16, 29, 32, 35, 85, 91, 140, 140, 145, 162, 206, 207], "highest_polar_longitudinal_frequency_cm-1": 167}, "ground_state": {"method": "r²SCAN+rVV10", "program": "dft", "energy_above_hull_meV_per_atom": 0, "magnetic_order": "none"}, "notes_on_the_results": {"notes": ["The least direct gap is only 0.82 eV in r²SCAN+rVV10, whose gaps are usually too narrow, so the electronic permittivity and the figures that grow with it may be too large. In our tests r²SCAN's ε∞ was 7% above measurement in GaAs, but 29% in Cu₂O, whose band edge has d states.", "Of the 2.07 that the ions add to the mean permittivity, 1.90 comes from the vibration at 144 cm⁻¹ (kinetic energy 53% In and 47% Te) and 0.17 from that at 157 cm⁻¹ (53% In and 47% Te). The polar vibrations' mean frequency, weighted by what each adds and taken over inverse squares, is 145 cm⁻¹.", "The lowest optical vibration's kinetic energy is 52% Te and 48% In, and the highest one's 86% In and 14% Te.", "The lowest frequency is too near zero to tell whether the crystal would distort, since for such a vibration a real one under 20 cm⁻¹ can't be told from an imaginary one.", "The structure's symmetry forbids piezoelectricity."]}, "run_times": {"this_property": ["r²SCAN+rVV10 finite-difference Γ-point phonons with their ground state (8 atoms, 98 k-points): 13 s on 16 vCPUs (AMD EPYC).", "r²SCAN DFPT permittivity and Born charges with their ground state (8 atoms, 98 k-points, 300-point k-mesh for the density and further k-points of its own for the field's response): 36 s on 16 vCPUs (AMD EPYC).", "Together these used 13 vCPU-minutes."]}}